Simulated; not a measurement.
{"material": "amorphous Hf₈₀Si₁₅Al₅ oxide", "family": "amorphous high-κ oxides", "design": {"base": "Hf", "second": "Al", "second_percent": 5, "third": "Si", "third_percent": 15, "fourth": null, "fourth_percent": 0, "nitrogen": 0}, "nominal_atomic_percent": {"Al": 1.68, "Hf": 26.89, "O": 66.39, "Si": 5.04}, "method": "One cell of this glass, which learned potentials quenched from the melt and DFT then relaxed. One cell's values scatter about the glass's. Springs kept the hot anions from pairing. So fast a quench leaves more disorder than a real glass has, and the composition may really crystallise or unmix. VASP then calculated the cells in r²SCAN+rVV10 at one k-point, without spin. A cell counts as relaxed if no force is over 0.15 eV/Å. A learned potential proposes how the ions follow a strain or a field, and directions in which it slides are pinned. That can leave one cell's modulus a fifth too high. The moduli are Voigt's averages, an upper bound. Neighbours are counted within 1.32 times the cation's usual distance to its three nearest anions, and their means are over the cations. The mean bond length averages each kind of bond's median. The formation energy is from the elements' crystals and molecules, whose runs had their own cutoff and k-meshes, with no correction. The electrons' responses are plain r²SCAN's. The spectrum is of independent electrons on a finer mesh, with the empty bands raised by HSE06's shift. Tauc's line is fitted where α is 30,000 to 200,000 per cm, and no gap is given where it ends well below the cells' lowest transitions. The index is at 633 nm, from ε∞ in a finite field, with that spectrum's dispersion.", "check_against_measurements": {"summary": "Against measurements on dense films and bulk glasses of oxides and oxynitrides, this method's mean error, and its root-mean-square error in a change, were: density 1% low and 5% (45 cases); Young's modulus 18% low and 21% (29 cases); index 1% high and 3% (34 cases); dielectric constant κ 3% low and 37% (76 cases); Tauc gap 13% low and 23% (31 cases, and 1 with no value). Over amorphous materials of all sorts, they were 1% high and 2% for 50 bond lengths, and 1% high and 13% for 53 coordination numbers. No formation energy or thermal conductivity was compared.", "properties": {"density": {"bar": "met", "least_change_taken_as_resolved": "12%"}, "Young's modulus": {"bar": "missed, with an error in a change of 21% (23% among films), against a bar of 11% and 64% for predicting no change", "least_change_taken_as_resolved": "26%"}, "refractive index": {"bar": "missed, with an error in a change of 4.1% among films, against a bar of 3.5% and 19% for predicting no change", "least_change_taken_as_resolved": "7%"}, "dielectric constant κ": {"bar": "missed, with an error in a change of 37% (45% among films), against a bar of 15% and 90% for predicting no change", "least_change_taken_as_resolved": "57%"}, "Tauc gap": {"bar": "missed, with an error in a change of 23%, against a bar of 9% and 39% for predicting no change", "least_change_taken_as_resolved": "26%"}, "mean bond length": {"bar": "missed, with an error in a change of 2.7% among films, against a bar of 2% and 22% for predicting no change", "least_change_taken_as_resolved": "4%"}, "mean coordination number": {"bar": "missed, with an error in a change of 13% (15% among films), against a bar of 10% and 69% for predicting no change", "least_change_taken_as_resolved": "17%"}}}, "atoms_in_the_cell": {"Al": 2, "Hf": 27, "O": 67, "Si": 5}, "density_g_per_cm3": 8.026, "youngs_modulus_gpa": 134.521, "mean_coordination": 5.882, "mean_bond_length_angstrom": 2.04, "formation_energy_ev_per_atom": -3.575, "static_dielectric_constant": 15.269, "refractive_index": 1.976, "tauc_gap_ev": 5.723, "bulk_modulus_gpa": 108.958, "shear_modulus_gpa": 51.969, "electronic_dielectric_constant": 3.801, "hse06_gap_between_levels_at_gamma_ev": 5.277, "failures": [], "structure_from_the_learned_potential": {"cubic_cell_side_angstrom": 10.828, "positions_angstrom": {"Al": [[4.311, 4.775, 1.169], [8.854, 2.5, 2.826]], "Hf": [[9.119, 4.555, 8.989], [9.088, 10.522, 1.853], [0.983, 5.557, 3.615], [9.134, 5.159, 1.637], [3.196, 7.814, 10.508], [5.524, 10.127, 0.215], [9.156, 4.964, 5.643], [5.882, 6.74, 7.856], [8.043, 7.942, 0.044], [3.431, 3.509, 4.176], [4.068, 9.557, 7.433], [7.518, 10.241, 8.557], [0.268, 1.926, 4.686], [0.001, 2.118, 10.76], [0.204, 7.493, 0.321], [1.273, 6.462, 7.029], [5.6, 2.174, 6.53], [9.094, 7.606, 7.674], [2.415, 1.624, 7.442], [3.485, 2.301, 0.256], [8.07, 10.656, 5.42], [8.183, 7.433, 3.919], [4.33, 7.337, 5.243], [5.737, 0.781, 2.945], [9.788, 1.759, 7.661], [0.472, 9.846, 8.733], [5.47, 7.489, 2.173]], "O": [[1.425, 8.927, 10.152], [9.741, 0.752, 5.806], [7.356, 5.32, 4.674], [0.294, 5.764, 1.642], [6.048, 8.067, 0.324], [5.486, 5.362, 2.636], [9.207, 2.549, 9.433], [7.705, 10.052, 10.822], [1.23, 7.511, 3.973], [8.065, 9.264, 6.794], [5.941, 3.171, 8.231], [3.648, 2.888, 6.132], [7.679, 1.182, 2.361], [9.794, 8.348, 9.611], [3.0, 5.447, 4.289], [7.648, 6.822, 1.929], [0.392, 5.387, 5.554], [0.628, 2.5, 6.65], [2.112, 9.953, 3.27], [7.412, 0.989, 7.239], [9.286, 6.176, 10.692], [7.804, 5.913, 7.695], [5.231, 3.638, 0.099], [5.128, 5.867, 6.264], [8.517, 9.456, 3.806], [3.718, 3.438, 2.164], [4.416, 0.726, 7.05], [1.709, 1.808, 0.807], [6.208, 7.636, 4.088], [1.404, 3.402, 3.838], [5.893, 9.761, 2.35], [9.59, 5.816, 3.537], [1.782, 7.946, 1.515], [0.664, 1.245, 8.845], [9.566, 8.542, 1.421], [9.05, 7.083, 5.677], [5.506, 8.391, 6.624], [3.873, 1.09, 3.744], [2.822, 4.326, 10.747], [2.221, 10.369, 7.777], [7.374, 8.116, 8.88], [6.427, 0.846, 4.892], [10.175, 0.327, 0.419], [10.284, 5.934, 7.937], [3.765, 9.437, 0.567], [9.459, 10.716, 8.493], [9.753, 3.23, 1.423], [3.247, 2.091, 9.149], [4.067, 6.494, 0.96], [9.435, 3.234, 4.422], [1.878, 0.771, 5.287], [7.617, 3.868, 2.562], [2.848, 7.599, 6.575], [0.242, 8.327, 7.358], [8.973, 3.616, 7.136], [10.062, 1.059, 3.102], [5.537, 10.342, 9.028], [4.2, 8.006, 8.835], [0.32, 4.101, 9.838], [3.751, 7.885, 3.252], [7.466, 4.487, 10.094], [2.124, 4.967, 8.07], [5.018, 1.094, 1.014], [1.579, 6.465, 9.985], [5.629, 3.317, 4.367], [5.215, 5.523, 9.232], [3.769, 9.655, 5.294]], "Si": [[2.195, 8.362, 2.999], [1.762, 4.86, 9.647], [6.495, 4.473, 3.592], [5.97, 4.131, 9.556], [2.951, 10.742, 4.426]]}}, "structure_relaxed_by_dft": {"cubic_cell_side_angstrom": 10.798, "positions_angstrom": {"Al": [[4.308, 4.76, 1.189], [8.822, 2.492, 2.819]], "Hf": [[9.093, 4.545, 8.964], [9.051, 10.484, 1.833], [0.981, 5.545, 3.583], [9.085, 5.134, 1.609], [3.186, 7.774, 10.478], [5.502, 10.094, 0.206], [9.15, 4.967, 5.647], [5.859, 6.732, 7.848], [8.021, 7.914, 0.037], [3.42, 3.507, 4.184], [4.034, 9.524, 7.397], [7.479, 10.228, 8.522], [0.262, 1.922, 4.66], [10.791, 2.102, 10.73], [0.201, 7.468, 0.32], [1.278, 6.454, 6.996], [5.587, 2.167, 6.51], [9.081, 7.606, 7.645], [2.398, 1.624, 7.418], [3.468, 2.297, 0.27], [8.046, 10.631, 5.384], [8.18, 7.404, 3.889], [4.334, 7.305, 5.219], [5.712, 0.778, 2.931], [9.742, 1.756, 7.627], [0.464, 9.842, 8.749], [5.458, 7.481, 2.165]], "O": [[1.439, 8.892, 10.136], [9.719, 0.743, 5.777], [7.359, 5.323, 4.664], [0.278, 5.732, 1.611], [6.033, 8.044, 0.307], [5.466, 5.35, 2.652], [9.168, 2.538, 9.408], [7.677, 10.035, 0.005], [1.226, 7.498, 3.98], [8.043, 9.252, 6.766], [5.938, 3.148, 8.233], [3.635, 2.886, 6.13], [7.649, 1.183, 2.357], [9.772, 8.341, 9.592], [3.003, 5.457, 4.286], [7.621, 6.788, 1.905], [0.397, 5.375, 5.52], [0.611, 2.504, 6.624], [2.102, 9.939, 3.236], [7.402, 1.003, 7.204], [9.263, 6.164, 10.636], [7.788, 5.909, 7.678], [5.227, 3.614, 0.128], [5.121, 5.837, 6.259], [8.497, 9.433, 3.786], [3.709, 3.424, 2.176], [4.392, 0.722, 7.025], [1.692, 1.813, 0.834], [6.202, 7.613, 4.081], [1.401, 3.41, 3.826], [5.895, 9.726, 2.344], [9.575, 5.788, 3.515], [1.781, 7.881, 1.517], [0.654, 1.248, 8.824], [9.532, 8.502, 1.433], [9.04, 7.085, 5.653], [5.496, 8.37, 6.604], [3.857, 1.11, 3.738], [2.819, 4.313, 10.721], [2.194, 10.341, 7.76], [7.36, 8.106, 8.85], [6.394, 0.847, 4.878], [10.173, 0.28, 0.391], [10.253, 5.902, 7.871], [3.76, 9.38, 0.605], [9.421, 10.682, 8.468], [9.712, 3.206, 1.404], [3.229, 2.083, 9.135], [4.063, 6.471, 0.967], [9.404, 3.223, 4.412], [1.864, 0.772, 5.276], [7.59, 3.855, 2.563], [2.86, 7.6, 6.573], [0.256, 8.304, 7.362], [8.924, 3.6, 7.113], [10.032, 1.052, 3.078], [5.507, 10.317, 9.0], [4.206, 7.987, 8.815], [0.319, 4.08, 9.801], [3.744, 7.871, 3.242], [7.455, 4.484, 10.103], [2.126, 4.944, 8.03], [5.002, 1.083, 1.008], [1.571, 6.443, 9.935], [5.619, 3.316, 4.389], [5.203, 5.507, 9.229], [3.761, 9.632, 5.263]], "Si": [[2.188, 8.342, 2.992], [1.764, 4.836, 9.61], [6.483, 4.469, 3.603], [5.959, 4.112, 9.555], [2.936, 10.722, 4.405]]}}, "run_times": ["melt and quench on the learned potential PET-MAD-S 1.6 (with VASP's single points, to correct its pressure), 6 runs (101 to 102 atoms): 6,762 to 8,358 s each on 4 vCPUs (AMD EPYC).", "r²SCAN+rVV10 relaxation in VASP, 6 runs (101 to 102 atoms): 305 to 486 s each on 16 vCPUs (AMD EPYC, Intel Xeon).", "r²SCAN response to a field in VASP, 4 runs (101 atoms): 855 to 2,008 s each on 16 vCPUs (AMD EPYC, Intel Xeon).", "r²SCAN+rVV10 force constants in VASP, 4 runs (101 atoms): 581 to 911 s each on 16 vCPUs (AMD EPYC).", "r²SCAN+rVV10 elastic constants in VASP, 6 runs (101 to 102 atoms): 770 to 1,486 s each on 16 vCPUs (AMD EPYC, Intel Xeon).", "HSE06 levels in VASP, 4 runs (101 atoms): 172 to 290 s each on 16 vCPUs (AMD EPYC, Intel Xeon).", "r²SCAN optical spectrum in VASP, 4 runs (101 atoms): 489 to 1,071 s each on 16 vCPUs (AMD EPYC, Intel Xeon)."]}